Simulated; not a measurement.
{"formula": "Mn(BF4)F", "space_group": "C2/c", "property": "dielectric response", "method": {"name": "r²SCAN+U (U = 1.7 eV on Mn) finite displacements for the vibrations and the Born charges, by forces and Berry phases, and HSE06 perturbation theory for the electronic permittivity, at 0 K, in its magnetic order", "program": "dft", "known_error": "In our tests of this method on magnetic insulators in which HSE06 gave a value, most of them with a U, the electronic permittivity was typically 5% from the measured one (12 crystals, whose mean errors reached 10%), and the static one typically 7% (15, many measured at room temperature, whose mean errors reached 21%)."}, "notes": ["Perturbation theory here doesn't take r²SCAN with spin, so the electronic permittivity is HSE06's, on the same structure.", "The indices and the reflectance, at normal incidence, hold well below the gap and above the vibrations, and the polarisability is by Clausius and Mossotti's relation. A single permittivity is a mean over directions, and the single index and the reflectance follow from the mean electronic permittivity. The principal indices are listed lowest first, and the birefringence is their spread.", "Tensors have x along a and y in the plane of a and b, and a Born tensor is that of the atom at its site's listed position, with a row for each direction of the field. An element's sites are numbered in the structure's order.", "The listed frequencies are harmonic, at Γ and transverse, with each degenerate set given once. Stability away from Γ wasn't calculated.", "The remaining notes are on the crystal's structure and ground state.", "In our tests on five chlorides and bromides, the gap in r²SCAN with a U was up to 1.5 eV too narrow. We have tested no fluoride, whose gap may be several eV too narrow.", "r²SCAN+U can choose the wrong magnetic order, or give one to a crystal that really has none."], "structure": {"cell": {"a": 7.731, "b": 7.23, "c": 7.581, "beta": 119.98}, "sites": [["Mn", "4a", 0, 0, 0], ["B", "4e", 0, 0.402, 0.25], ["F", "4e", 0, 0.9201, 0.25], ["F", "8f", 0.0135, 0.2902, 0.4082], ["F", "8f", 0.1699, 0.5134, 0.3256]], "relaxed_in": "r²SCAN+U (U = 1.7 eV on Mn)", "starting_structure": "a calculated one from the Alexandria database"}, "values": {"static_permittivity": 4.98, "electronic_permittivity": 1.9, "ionic_permittivity": 3.08, "refractive_index": 1.38, "principal_refractive_indices": [1.363, 1.373, 1.398], "birefringence": 0.035, "reflectance_below_the_gap": 0.025, "electronic_polarisability_Å3_per_formula_unit": 5.05, "static_permittivity_tensor": [[5.55, 0, 0.59], [0, 4.7, 0], [0.59, 0, 4.68]], "electronic_permittivity_tensor": [[1.9, 0, -0.03], [0, 1.86, 0], [-0.03, 0, 1.94]], "born_charges_e": [{"site": "Mn", "mean": 2.33, "tensor": [[2.34, -0.03, -0.17], [-0.18, 2.11, -0.01], [-0.18, 0.03, 2.54]]}, {"site": "B", "mean": 2.46, "tensor": [[2.51, 0, 0.08], [0, 2.43, 0], [0.11, 0, 2.42]]}, {"site": "F1", "mean": -1.06, "tensor": [[-0.96, 0, 0.48], [0, -0.74, 0], [0.48, 0, -1.5]]}, {"site": "F2", "mean": -0.92, "tensor": [[-0.65, -0.22, 0.21], [-0.23, -1.13, 0.43], [0.2, 0.43, -0.98]]}, {"site": "F3", "mean": -0.94, "tensor": [[-1.3, -0.35, -0.41], [-0.37, -0.77, -0.17], [-0.41, -0.17, -0.76]]}], "infrared_active_frequencies_cm-1": [49, 60, 84, 105, 145, 149, 155, 174, 200, 224, 338, 367, 374, 511, 525, 526, 530, 784, 998, 1041, 1063], "permittivity_that_each_adds": [0.01, 0.04, 0.01, 0.33, 0.74, 0.27, 0.06, 0.17, 0.45, 0.4, 0.0, 0.0, 0.03, 0.0, 0.04, 0.0, 0.13, 0.0, 0.12, 0.12, 0.13], "other_optical_frequencies_cm-1": [43, 75, 76, 108, 134, 154, 181, 211, 339, 363, 482, 515, 527, 542, 787, 1021, 1029, 1089], "highest_polar_longitudinal_frequency_cm-1": 1172}, "ground_state": {"method": "r²SCAN+U", "program": "dft", "energy_above_hull_meV_per_atom": 15, "magnetic_order": "antiferromagnetic"}, "notes_on_the_results": {"notes": ["Of the 3.08 that the ions add to the mean permittivity, 0.74 comes from the vibration at 145 cm⁻¹ (kinetic energy 77% F and 23% Mn), 0.45 from that at 200 cm⁻¹ (71% Mn and 27% F) and 0.40 from that at 224 cm⁻¹ (63% F and 36% Mn). The lowest vibration that adds 0.1 or more is at 105 cm⁻¹ (63% F and 33% Mn), and adds 0.33. The polar vibrations' mean frequency, weighted by what each adds and taken over inverse squares, is 168 cm⁻¹. That leaves out those under 105 cm⁻¹, which together add only 0.07.", "The lowest optical vibration's kinetic energy is 96% F, and the highest one's 79% B and 21% F.", "The structure's symmetry forbids piezoelectricity.", "For comparison, the crystal was relaxed again and calculated wholly in PBEsol, with a U of 3.9 eV on Mn. Its volume there is 5.4% larger. Its gap on the k-mesh is then 4.89 eV. That gives a mean electronic permittivity of 1.96 and a static one of 5.26, with the lowest vibration at 38 cm⁻¹. That relaxation, and any run in PBEsol with phonons or Berry phases, count in this record's times, but not in its values."]}, "run_times": {"this_property": ["r²SCAN+U finite-difference Γ-point phonons with their ground state (14 atoms, 63 k-points, spin-polarised): 2.1 min on 16 vCPUs (AMD EPYC).", "r²SCAN+U single point with Berry-phase polarisation, 22 runs (14 atoms, 5×5×5 k-mesh, spin-polarised): 8 to 30 s each on 16 vCPUs, summing to 5.0 min.", "HSE06 single point (14 atoms, 18 k-points, spin-polarised): 25 s on 16 vCPUs (Intel Xeon).", "HSE06 DFPT permittivity and Born charges with their ground state (14 atoms, 18 k-points, further k-points of its own for the field's response, spin-polarised): 4.1 min on 16 vCPUs (Intel Xeon).", "PBEsol+U single point (14 atoms, 63 k-points, spin-polarised): 11 s on 4 vCPUs (AMD EPYC).", "PBEsol+U single point (14 atoms, 200 k-points, spin-polarised): 14 s on 16 vCPUs (AMD EPYC).", "PBEsol+U relaxation (14 atoms, 63 k-points, spin-polarised, 7 steps): 18 s on 16 vCPUs (AMD EPYC).", "PBEsol+U single point with band energies, 2 runs (14 atoms, 200 k-points, spin-polarised): 14 s (bands at 30 k-points) and 21 s (bands at 133 k-points) on 16 vCPUs.", "PBEsol+U DFPT Γ-point phonons, permittivity and Born charges with their ground state (14 atoms, 45 k-points, further k-points of its own for the field's response, spin-polarised): 97 s on 16 vCPUs (Intel Xeon).", "Together these used 3.8 vCPU-hours."]}}